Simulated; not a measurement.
{"formula": "ZnInMoO4", "space_group": "Imma", "property": "Bader charges", "method": {"name": "r²SCAN+U (U = 2.7 eV on Mo), with Bader's analysis of the density", "program": "our DFT code", "known_error": "In our tests on over 100 crystals, our DFT code's and VASP's mean charges of an element differed by 0.01 e in the median, and by about 0.3 e at most, in perchlorates, where our DFT code's match a calculation with all the electrons."}, "notes": ["A Bader charge is not an oxidation state: in a salt it's usually smaller, and in an alloy it also counts how the atoms share the space.", "Our own script averages the atoms' charges, and gives any maximum of the density on a bond between two like atoms of a non-metal or metalloid to those atoms.", "The remaining notes are on the crystal's structure and ground state.", "The gap in r²SCAN+U may be too narrow, but a U on Mo or W can also open a gap in a crystal that is really a metal.", "r²SCAN+U can choose the wrong magnetic order, or give one to a crystal that really has none."], "caution": "The crystal's structure or ground state is in some doubt; see the notes after the results.", "structure": {"cell": {"a": 6.348, "b": 6.091, "c": 8.958}, "sites": [["Zn", "4e", 0, 0.25, 0.6232], ["In", "4c", 0.25, 0.25, 0.25], ["Mo", "4a", 0, 0, 0], ["O", "8h", 0, 0.0087, 0.2392], ["O", "8i", 0.2399, 0.25, 0.006]], "relaxed_in": "r²SCAN+U (U = 2.7 eV on Mo)", "starting_structure": "a calculated one from the Alexandria database"}, "values": {"mean_charges_e": {"Zn": 1.34, "In": 1.93, "Mo": 1.91, "O": -1.3}, "mean_basin_volumes_Å3": {"Zn": 11.5, "In": 11.2, "Mo": 12.1, "O": 12.9}}, "ground_state": {"method": "r²SCAN+U", "program": "our DFT code", "energy_above_hull_meV_per_atom": 26, "magnetic_order": "antiferromagnetic"}, "notes_on_the_results": {"notes": ["The remaining notes are on the crystal's structure and ground state.", "A U works against bonds between atoms of Mo or W, and favours moments in their place. In this crystal, atoms of Mo or W have moments, and their polyhedra share edges or faces. Not all such neighbours really bond. But if these do, their moments, their couplings and the gap may be false, and a form with shorter bonds may be more stable. An oxide may also seem much more stable than it is: of 36 with such moments, the U lowered the energy above the hull in 28, and by over 100 meV per atom in 11."]}, "run_times": {"this_property": ["Our DFT code, r²SCAN+U single point with Bader charges (28 atoms, 108 k-points, spin-polarised): 48 s on 16 vCPUs (AMD EPYC)."]}}